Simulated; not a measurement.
{"formula": "YNbRu2", "space_group": "Fm-3m", "property": "relaxed structure and formation energy", "method": {"name": "r²SCAN", "program": "dft", "known_error": "On alloys and other crystals with few anions or none in our tests, it missed measured formation enthalpies by 0.05 eV per atom and volumes by 1.5% on average. Its competing phases and elements may have used any of our builds. Put on one zero, their energies agreed within 0.13 meV per atom in nine of ten, but about one magnetic run in fifty ended in another state."}, "notes": ["A learned potential took the relaxation's first steps, and DFT finished it. No distortion of lower symmetry was looked for, except any that an order of spins or orbitals brings, so the crystal may be unstable against one.", "The hull is built from a list of measured and predicted phases of these elements, in the same method. Most of those were relaxed by a learned potential and then loosely by DFT, which in a few left the potential's cell as it was.", "In our tests the cohesive energies of 22 transition metals missed by 0.4 eV per atom on average, and a compound carries its elements' errors in proportion.", "The states at the Fermi level are averaged over about 0.1 eV.", "The formation energy is relative to hcp Y (ferromagnetic in r²SCAN, unlike the real metal; the moments lower that metal by about 40 meV per Y atom), bcc Nb and hcp Ru.", "The relaxed crystal is itself among the listed phases, one from the Materials Project."], "caution": "Some of these results are doubtful; see the notes after them.", "values": {"formation_energy_eV_per_atom": -0.307, "energy_above_hull_meV_per_atom": 68, "cohesive_energy_eV_per_atom": 6.09, "band_gap_eV": 0.0, "states_at_fermi_level_per_eV_per_atom": 0.17, "unenhanced_sommerfeld_coefficient_mJ_per_K2_per_mol_of_atoms": 0.4, "density_g_per_cm3": 9.19, "volume_Å3_per_atom": 17.34, "magnetic_order": "none", "dimensions_of_bonding": 3, "is_polar": false, "nearest_neighbours_Å": {"Nb–Ru": 2.82, "Y–Ru": 2.82}, "neighbours": {"Y": "8 Ru at 2.82 Å and 6 Nb at 3.26 Å", "Nb": "8 Ru at 2.82 Å and 6 Y at 3.26 Å", "Ru": "4 Nb at 2.82 Å, 4 Y at 2.82 Å and 6 Ru at 3.26 Å"}, "lowest_mixture_of_other_formulas": [{"formula": "Y2NbRu3", "space_group": "Pmmm", "share_of_atoms": 0.75, "formation_energy_eV_per_atom": -0.382, "structure_is_from": "our own calculations"}, {"formula": "NbRu", "space_group": "Immm", "share_of_atoms": 0.25, "formation_energy_eV_per_atom": -0.309, "structure_is_by_analogy": true}], "energy_above_that_mixture_meV_per_atom": 57}, "structure": {"cell": {"a": 6.522}, "sites": [["Y", "4a", 0, 0, 0], ["Nb", "4b", 0.5, 0.5, 0.5], ["Ru", "8c", 0.25, 0.25, 0.25]], "relaxed_in": "r²SCAN", "before_relaxation": {"source": "a calculated one from the Open Quantum Materials Database", "space_group": "Fm-3m", "cell": {"a": 6.547}, "sites": [["Y", "4a", 0, 0, 0], ["Nb", "4b", 0.5, 0.5, 0.5], ["Ru", "8c", 0.25, 0.25, 0.25]]}}, "notes_on_the_results": {"notes": ["The crystal lies 68 meV per atom above another structure of this formula, one from OQMD in space group P4/mmm. That structure has a formation energy of −0.375 eV per atom and 17.6 Å³ per atom, and is listed with 4 atoms in its primitive cell. On its own mesh of k-points, that structure's gap is zero in r²SCAN.", "No lower state came from starting with parallel spins.", "It has no gap, as the valence and conduction bands overlap, by at least 0.31 eV."]}, "run_times": {"relaxation_and_ground_state": ["The learned potential PET-MAD, first guess at the structure, which DFT may not use (4 atoms): 11 s on 4 vCPUs (AMD EPYC).", "r²SCAN single point, 4 runs (4 atoms): from 5 s (5×5×5 k-mesh, spin-polarised) to 7 s (8×8×8 k-mesh, spin-polarised, light settings) on 4 vCPUs (Intel Xeon), summing to 23 s.", "r²SCAN relaxation, 2 runs (4 atoms, 4 steps): 6 s (8×8×8 k-mesh) and 18 s (15×15×15 k-mesh) on 4 vCPUs (Intel Xeon).", "r²SCAN single point with band energies, 4 runs (4 atoms, 9×9×9 k-mesh): from 6 s (bands at 28 k-points) to 13 s (bands at 335 k-points) on 4 vCPUs (Intel Xeon), summing to 35 s.", "Together these used 6.2 vCPU-minutes."]}}